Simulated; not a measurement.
{"formula": "Y4Ni3Cu", "space_group": "Pmm2", "property": "surface energy and work function", "of": {"face": "(0 1 0)", "terminations": ["Y2Ni2, with Y2NiCu at 2.13 Å beneath it as cut", "Y2NiCu, with Y2Ni2 at 2.13 Å beneath it as cut"]}, "method": {"name": "r²SCAN on a slab", "program": "dft", "known_error": "In our r²SCAN tests, work functions were 0.2 eV too low on average and up to 0.7 (37 faces of 16 crystals), and five elements' mean surface energies within 21% of measurement; compounds' are untested."}, "notes": ["The slab has no spin, so any moment that Ni would take up at the face is left out.", "The surface stress is rough: in our test on one face of a metal, it went from 0.8 to 1.9 N/m with the mesh and the thickness.", "The cut breaks 15.7 Y–Ni (2.91 to 2.94 Å), 15.7 Y–Y (3.49 to 3.66 Å), 5.2 Y–Cu (2.93 Å), 2.6 Ni–Cu (2.55 Å) and 2.6 Ni–Ni (2.57 Å) bonds per nm², for the two new faces together.", "The slab's two sides differ, so its energy and stress are their means, and any pair of numbers is in the order of the terminations.", "The slab is bare and stoichiometric. A learned potential (PET-OMat) chose its cut and starting positions, from which r²SCAN relaxed it, with its middle held. A reconstruction may have been missed, and no other thickness was tried."], "structure": {"cell": {"a": 3.754, "b": 4.263, "c": 10.187}, "sites": [["Y", "1a", 0, 0, 0], ["Y", "1b", 0, 0.5, 0.2851], ["Y", "1c", 0.5, 0, 0.5023], ["Y", "1d", 0.5, 0.5, 0.774], ["Ni", "1a", 0, 0, 0.7106], ["Ni", "1b", 0, 0.5, 0.5696], ["Ni", "1c", 0.5, 0, 0.2096], ["Cu", "1d", 0.5, 0.5, 0.0723]], "relaxed_in": "r²SCAN", "starting_structure": "a calculated one from the Alexandria database", "slab": {"atoms": 24, "thickness_A": 12.8, "surface_cell": {"a": 3.75, "b": 10.19, "gamma": 90.0}}}, "values": {"mean_surface_energy_J_per_m2": 1.32, "work_function_eV": [3.25, 3.31], "mean_tensile_surface_stress_averaged_over_directions_N_per_m": 0.6, "outer_atoms_move_out_from_slab_middle_A": [{"Y": {"least": -0.08, "greatest": 0.03}, "Ni": -0.26}, {"Y": -0.11, "Ni": -0.31, "Cu": -0.07}]}, "ground_state": {"method": "r²SCAN", "program": "dft", "energy_above_hull_meV_per_atom": 3, "magnetic_order": "none"}, "run_times": {"this_property": ["The learned potential PET-OMat, first guess at the structure, which DFT may not use (8 atoms): 8 s on 4 vCPUs (Intel Xeon).", "The learned potential PET-OMat, screening and relaxations of candidate slabs, 3 runs (at most 112 atoms): from 23 s (1 face) to 4.7 min (12 faces) on 16 vCPUs (AMD EPYC), summing to 6.1 min.", "r²SCAN relaxation in a fixed cell, 5 runs (cell with vacuum, 4 steps): from 24 s (16 atoms, 90 k-points) to 1.7 min (24 atoms, 40 k-points) on 16 vCPUs, summing to 5.5 min.", "r²SCAN single point, 8 runs: from 20 s (8 atoms, 1,365 k-points) to 1.7 min (24 atoms, 75 k-points, cell with vacuum) on 16 vCPUs, summing to 6.0 min.", "Together these used 4.7 vCPU-hours.", "These runs were for 5 cuts of its faces together."]}}